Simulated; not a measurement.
{"formula": "LiSrBiS3", "space_group": "P2_1/m", "property": "refractive index and optical absorption", "method": {"name": "r²SCAN by independent particles, moved to HSE06's gap, without excitons, local fields, phonons or spin–orbit coupling", "program": "dft", "known_error": "In our tests on 54 crystals with direct gaps over 1.2 eV, it missed the refractive index measured below the gap by 3% on average, while Abbe numbers were about a quarter too high, and absorption near the edge was often only half the measured."}, "notes": ["If p, d or f levels of Bi form a band edge, spin–orbit coupling mixes them, which can brighten a weak or forbidden transition, though not one that parity forbids, and can shrink the spread between polarisations.", "The onsets share the error of HSE06's gap. In our tests on 56 compounds of Tl, Pb or Bi, HSE06 without spin–orbit coupling missed the measured gap by 0.5 eV on average, and was usually too wide.", "Coordinates of k are in the reciprocal axes of the conventional cell.", "The remaining notes are on the crystal's structure and ground state.", "Without spin–orbit coupling, the gap in r²SCAN of a compound of Pb, Bi or Po can be far wider than the real one, as it is in PbTe and Bi₂Te₃.", "With spin–orbit coupling a gap in r²SCAN is usually too narrow, so it needn't be nearer the real one than the gap without."], "caution": "Some of these results are doubtful; see the notes after them.", "structure": {"cell": {"a": 8.477, "b": 4.042, "c": 8.686, "beta": 103.11}, "sites": [["Li", "2e", 0.087, 0.25, 0.0884], ["Sr", "2e", 0.187, 0.25, 0.7351], ["Bi", "2e", 0.6688, 0.25, 0.6674], ["S", "2e", 0.1082, 0.25, 0.37], ["S", "2e", 0.5683, 0.25, 0.3308], ["S", "2e", 0.7994, 0.25, 0.9937]], "relaxed_in": "r²SCAN", "starting_structure": "a calculated one from the Alexandria database"}, "values": {"refractive_index_at_long_wavelengths": 2.64, "electronic_permittivity": 6.96, "refractive_index_at_589_nm": 2.89, "refractive_index_at_589_nm_by_polarisation": {"at 34° from a": 2.8, "at 47° from c": 2.92, "along b": 2.94}, "birefringence_at_long_wavelengths": 0.094, "birefringence_at_589_nm": 0.139, "abbe_number": null, "onset_of_direct_absorption_at_1_per_μm_eV": 2.69, "onset_above_band_gap_eV": 0.15, "onset_of_direct_absorption_at_10_per_μm_eV": 3.23, "direct_absorption_at_589_nm_per_μm": 0, "efficiency_of_an_ideal_solar_cell_0.5_μm_thick_by_direct_absorption_percent": 8.3}, "ground_state": {"method": "r²SCAN", "program": "dft", "energy_above_hull_meV_per_atom": 34, "magnetic_order": "none"}, "notes_on_the_results": {"notes": ["Every transition is moved up by 0.34 eV, which makes the least direct gap 2.60 eV, as in HSE06. The band gap in HSE06 is 2.54 eV, and without phonons nothing is absorbed between the two.", "The transition across r²SCAN's least direct gap, at a point near k = (0.53, 0, −0.2), is weak: its Kane energy 2|p|²/m is 0.70 eV, as a mean over polarisations. The first transition at that point whose mean Kane energy is 1 eV or more lies 0.82 eV higher.", "Some polarisation reaches 1 per μm at 2.60 eV, and at 2.96 eV all of them do, a spread of 0.36 eV. The first polarisation lies at 8° from a and the last at 23° from c, 88° apart.", "Up to 10 eV, the mean ε₂, smoothed by 0.1 eV, has peaks of 17 at 4.4 eV and 4.3 at 7.6 eV.", "The mean index rises by 0.2555 from 656 to 486 nm, for an Abbe number of 7.4, which doesn't count, since the crystal absorbs at or near those wavelengths.", "Sunlight (AM1.5G) offers 5.7 mA/cm² above the band gap of 2.54 eV, of which a film 500 nm thick on a mirror, with no reflection at its front, absorbs 4.0 by direct transitions. With only the radiative loss of a perfect absorber with that gap, a film's efficiency would be 8.3%.", "Spin–orbit coupling, which is left out, narrows the least direct gap by 0.68 eV, and may move the onsets by as much. The absorption at 589 nm could then be much stronger. A solar cell's efficiency could be far from this one."]}, "run_times": {"this_property": ["HSE06 single point with band energies (12 atoms, 48 k-points, bands at 6 k-points): 45 s on 16 vCPUs (Intel Xeon).", "r²SCAN single point with independent-particle optics (12 atoms, 72 k-points, 110 bands, k·p interpolation between the k-points): 1.9 min on 4 vCPUs (Intel Xeon).", "r²SCAN single point with independent-particle optics (12 atoms, 72 k-points, 1 k-point for the optics, 31 empty bands): 36 s on 4 vCPUs (Intel Xeon).", "Together these used 22 vCPU-minutes."]}}